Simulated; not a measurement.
{"formula": "Sc2RuIn2", "space_group": "I4/mmm", "property": "plasma frequency and Fermi velocity", "method": {"name": "r²SCAN", "program": "The DFT code and BoltzTraP2 26.3.1", "known_error": "In our tests on 28 metals, its plasma frequencies missed the measured ones by 13% in the median and were mostly too high, most of all in the magnets Fe and FeSn, at 1.7 and 2.6 times the measured."}, "notes": ["BoltzTraP2 interpolated the bands from 456 irreducible k-points. The sums over the Fermi surface are at 300 K, without spin–orbit coupling. The plasma frequency is Drude's, unscreened. All electrons are taken to have one mean free path λ, which isn't calculated. Correlations that make electrons heavier are left out."], "structure": {"cell": {"a": 3.217, "c": 19.963}, "sites": [["Sc", "4e", 0, 0, 0.4226], ["Ru", "2a", 0, 0, 0], ["In", "4e", 0, 0, 0.1912]], "relaxed_in": "r²SCAN", "starting_structure": "a calculated one from the Alexandria database"}, "values": {"plasma_frequency_eV": 4.05, "rms_fermi_velocity_1e5_m_per_s": 5.42, "resistivity_times_mean_free_path_1e-16_ohm_m2": 19.7, "lowest_plasma_frequency_eV": 3.85, "highest_plasma_frequency_eV": 4.14, "resistivity_times_mean_free_path_along_best_axis_1e-16_ohm_m2": 18.3, "resistivity_times_mean_free_path_along_worst_axis_1e-16_ohm_m2": 23.0}, "ground_state": {"method": "r²SCAN", "program": "dft", "energy_above_hull_meV_per_atom": 95, "magnetic_order": "none"}, "notes_on_the_results": {"notes": ["The plasma frequency is 4.14 eV in the ab plane and 3.85 along c, with a root mean square of 4.05. On their own k-mesh, these sums have 0.44 states per eV and atom at the Fermi level.", "The resistivity times λ is 18.3 × 10⁻¹⁶ Ω m² in the ab plane and 23.0 along c, with a harmonic mean of 19.7."]}, "run_times": {"this_property": ["r²SCAN single point with band energies, 4 runs (5 atoms, 576 k-points): from 16 s (bands at 72 k-points) to 26 s (bands at 320 k-points) on 4 vCPUs (Intel Xeon), summing to 84 s.", "r²SCAN single point with band energies (5 atoms, 576 k-points, bands at 456 k-points): 8 s on 16 vCPUs (Intel Xeon).", "BoltzTraP2, band interpolation and Boltzmann transport, 3 runs (5 atoms, 5 bands): from 10 s (72 irreducible k-points) to 12 s (456 irreducible k-points) on 4 vCPUs (AMD EPYC), summing to 32 s.", "Together these used 9.9 vCPU-minutes."]}}